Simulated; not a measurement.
{"formula": "Cu3(PO4)F3", "space_group": "R3", "property": "lattice thermal conductivity", "of": {"temperature_K": 300}, "method": {"name": "the phonons' Boltzmann equation with three-phonon, four-phonon and isotope scattering but none by spins, and wave-like tunnelling between branches, on forces from r²SCAN", "program": "The DFT code, phono3py 4.13 and FourPhonon 1.3, with our own scripts for the force constants", "known_error": "In our tests near 300 K, some in PBEsol, crystals that were too anharmonic for this method or had imaginary modes came out at 0.3 to 4 times the measured value."}, "notes": ["The crystal is taken as perfectly ordered, and any mixing of its elements on one kind of site, as in a solid solution, would usually lower the conductivity, and greatly if their masses differ widely.", "The forces are those of the antiferromagnetic state that was calculated, at 0 K. Heat that the spins carry is left out, and so is their scattering of phonons. That scattering would lower the lattice's part, above all where the spins are disordered. In our test at 300 K, MnF₂, MnO and MnTe, and NiO and Fe₂O₃ with a U, came out at 0.7 to 1.4 times their measured conductivities, but Cr₂O₃ at 3.4 times.", "Wavevectors q are in the reciprocal axes of the conventional cell. After ≡ comes the shortest equivalent one.", "The remaining notes are on the crystal's structure and ground state.", "r²SCAN can choose the wrong magnetic order, or give one to a crystal that really has none."], "caution": "Some of these results are doubtful; see the notes after them.", "values": {"conductivity_W_per_m_K": null}, "structure": {"cell": {"a": 11.045, "c": 4.484}, "sites": [["Cu", "9b", 0.0329, 0.187, 0], ["P", "3a", 0, 0, 0.5496], ["O", "3a", 0, 0, 0.1938], ["O", "9b", 0.0408, 0.8932, 0.6586], ["F", "9b", 0.1311, 0.3833, 0.9486]], "relaxed_in": "r²SCAN", "starting_structure": "a calculated one from the Open Quantum Materials Database"}, "ground_state": {"method": "r²SCAN", "program": "dft", "energy_above_hull_meV_per_atom": 127, "magnetic_order": "antiferromagnetic"}, "notes_on_the_results": {"notes": ["The conductivity isn't settled, since at 300 K the calculated widths of its phonons are on average 16.4% of their frequencies, counting none as over 100%, and we trust this perturbation theory only up to 8%. The fitted force constants give no imaginary phonon.", "The solution itself came to 0.74 W/(m K), as a mean over directions. That and the figures below may be far off, and count as no values. In our tests, crystals that were too anharmonic mostly came out at 0.4 to 0.9 times their measured conductivities, but CuI at 4 times. The force constants were fitted to the forces in 64 randomly displaced supercells, with Born charges found by perturbation theory with PBEsol+U, on the crystal as relaxed in that, with a U of 7 eV on Cu.", "By direction, the solution came to 0.63 W/(m K) in the plane of a and b, and 0.95 along c.", "The heat capacity is 2.16 MJ/(m³ K). In displacements as large as classical thermal motion's, the cubic forces are 16% of the harmonic ones. The strongest bonds set that figure, which says little of a loosely held atom. Over all the modes, most of which carry little heat, the phonons' widths are on average 16.4% of their frequencies. Four-phonon collisions make 27% of the scattering of those that carry the heat.", "Half of the heat is carried by phonons below 45 cm⁻¹, and nine tenths below 442, in a spectrum that reaches 1056 and whose widest gap runs from 632 to 843. Half is carried by free paths of over 0.97 nm, in modes that hold 1.7% of the heat capacity. Half is carried by phonons that are faster than 1.9 km/s, and half by those that live longer than 0.51 ps. These medians follow whichever modes still carry the heat, so more scattering can raise them.", "By frequency, in steps of 100 cm⁻¹ from zero, the shares of the heat are 66, 16, 4, 3, 4 and 3%, with 5% above 600. By branch, counted from the lowest at each wavevector, the first 6 carry 10, 31, 18, 3, 2 and 1%, and the other 27 together 34%.", "These are the 8 modes with the largest shares of the heat on this mesh of 825 wavevectors, each with its number of equivalent wavevectors, its frequency, speed and lifetime, and their joint share: branch 2 at q = (1/5, 0, 0), ×6, 16 cm⁻¹, 2.5 km/s, 14 ps, 10.7%; branch 3 at q = (1/5, 0, 0), ×6, 28 cm⁻¹, 3.7 km/s, 4.0 ps, 6.6%; branch 2 at q = (1/5, 0, 1/11), ×6, 24 cm⁻¹, 2.6 km/s, 8.2 ps, 5.7%; branch 3 at q = (0, 0, 1/11), ×2, 37 cm⁻¹, 5.2 km/s, 3.7 ps, 4.3%; branch 2 at q = (0, 1/5, 1/11), ×6, 25 cm⁻¹, 2.6 km/s, 3.5 ps, 2.5%; branch 1 at q = (1/5, 0, 0), ×6, 12 cm⁻¹, 2.3 km/s, 1.9 ps, 1.2%; branch 2 at q = (0, 0, 1/11), ×2, 15 cm⁻¹, 2.3 km/s, 5.2 ps, 1.1%; branch 3 at q = (0, 1/5, 1/11), ×6, 39 cm⁻¹, 3.8 km/s, 0.63 ps, 1.0%. The modes nearest Γ also stand for the longer waves that the mesh misses, so their shares, and those of the lowest frequencies, depend on the mesh. The four-phonon rates are sampled at random, so the lifetime and share of a mode that is scattered mostly that way can be far off.", "It would be 17% higher without four-phonon scattering, the same with one isotope of each element, and the same by relaxation times, which treat every collision as resisting the flow. Tunnelling between modes gives 62% of it, or 0.46 W/(m K), which is left out of the shares of the heat above. Our own correction for the longest sound waves, which phono3py's mesh samples poorly, gives 5% of the conductivity. In grains of 100 nm, whose walls scatter every phonon, it is 0.72 W/(m K), or 97% as much. That includes 0.46 W/(m K) of tunnelling, which was calculated again with the walls' scattering added to the modes' widths. Of the heat in those grains, tunnelling aside, half is carried below 55 cm⁻¹ and nine tenths below 457, and the lowest three branches carry 56%. With tunnelling, the conductivity within such a grain is 0.61 W/(m K) along a, 0.61 along b and 0.92 along c. Tunnelling isn't calculated again for the mean values without four-phonon scattering and with one isotope of each element, but is held at 0.46 W/(m K).", "By the fitted force constants, the lowest optical mode at Γ is 67 cm⁻¹, with 59% of its kinetic energy on Cu and 29% on F; and the lowest mode of the waves that double the cell, at q = (0, 1/2, 1) ≡ (1/2, 1/2, 0), is 9 cm⁻¹, moving the atoms mostly perpendicular to c, with 44% of its kinetic energy on Cu, 38% on F and 13% on O. Under 40 cm⁻¹ the fit can be off by tens of cm⁻¹, and can hide a weak instability. A mode can be low because its atoms are heavy, so these shares needn't show which atom is held most loosely.", "At 300 K its phonons are strongly damped. Heat then also shifts their frequencies, which is left out, and can change the value by a third or more.", "In its harmonic spectrum, by frozen waves, a mode at Γ or on the zone's boundary is too soft, beside the calculation's noise, to be sure of its frequency or that it's real.", "The remaining notes are on the crystal's structure and ground state.", "Without a U, the gap in r²SCAN of a compound with moments on an open d shell can be several times too narrow."]}, "run_times": {"this_property": ["Drawing of randomly displaced supercells: 2 s on 4 vCPUs (AMD EPYC).", "r²SCAN single point, 68 runs (spin-polarised): from 15 s (66 atoms, 2×2×2 k-mesh) to 2.7 min (110 atoms, 2×2×2 k-mesh) on 16 vCPUs, summing to 57 min.", "PBEsol+U single point, 4 runs (22 atoms, spin-polarised): from 13 s (3×3×3 k-mesh, light settings) to 22 s (28 k-points) on 4 vCPUs (Intel Xeon), summing to 64 s.", "PBEsol+U single point (22 atoms, 162 k-points, spin-polarised): 19 s on 16 vCPUs (AMD EPYC).", "PBEsol+U search for the lowest filling of the orbitals, 2 runs (22 atoms, 2×2×2 k-mesh, spin-polarised, light settings): 10 to 17 s each on 4 vCPUs (Intel Xeon).", "PBEsol+U relaxation (22 atoms, 28 k-points, spin-polarised, 7 steps): 17 s on 16 vCPUs (Intel Xeon).", "PBEsol+U single point with band energies, 3 runs (22 atoms, 162 k-points, spin-polarised): from 20 s (bands at 47 k-points) to 43 s (bands at 29 k-points) on 16 vCPUs, summing to 88 s.", "PBEsol+U DFPT permittivity and Born charges with their ground state (22 atoms, 54 k-points, further k-points of its own for the field's response, spin-polarised): 21 s on 16 vCPUs (AMD EPYC).", "phono3py and FourPhonon, phonon Boltzmann transport with three-phonon scattering and randomly sampled four-phonon processes, after a fit of force constants to given forces (11 atoms, 825 three-phonon q-points): 3.4 min on 16 vCPUs (AMD EPYC).", "Together these used 17 vCPU-hours."]}}